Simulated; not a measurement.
{"formula": "KMg(NH)(NH2)", "space_group": "Pnma", "property": "large polarons", "method": {"name": "r²SCAN, by Fröhlich's model and Feynman's solution of it, from the band masses, the Born charges and the vibrations at Γ", "program": "dft", "known_error": "In our tests on six simple semiconductors and halides, the electrons' coupling lay within 20% of the value that follows from measurements in five (listed by Devreese, arXiv:cond-mat/0004497) and was half of it in CuCl (whose measured phonon we took from memory), and holes, edges of d or f bands and compounds of Pb, Bi or Po weren't tested."}, "notes": ["Masses are in electron masses, at the polar phonons' energy from each band edge, and α is the Fröhlich coupling. The model leaves out short-range forces, which can trap a carrier whatever its α.", "The remaining notes are on the crystal's structure and ground state.", "The gap in r²SCAN is typically 20 to 30% too narrow, by our tests."], "structure": {"cell": {"a": 9.433, "b": 3.649, "c": 9.788}, "sites": [["K", "4c", 0.2372, 0.25, 0.1713], ["Mg", "4c", 0.4617, 0.25, 0.896], ["N", "4c", 0.0068, 0.25, 0.8106], ["N", "4c", 0.1245, 0.25, 0.4586], ["H", "4c", 0.2328, 0.25, 0.4602], ["H", "8d", 0.0428, 0.0328, 0.8657]], "relaxed_in": "r²SCAN", "starting_structure": "a measured one, of the deuterated compound, from the Crystallography Open Database"}, "values": {"electron_frohlich_coupling": 2.91, "electron_polaron_binding_meV": 120, "electron_polaron_mass_m_e": 0.79, "hole_frohlich_coupling": 9.1, "hole_polaron_binding_meV": null, "hole_polaron_mass_m_e": null, "mean_longitudinal_polar_phonon_meV": 40}, "ground_state": {"method": "r²SCAN", "program": "dft", "energy_above_hull_meV_per_atom": 0, "magnetic_order": "none"}, "notes_on_the_results": {"notes": ["ε∞ is 2.87 and ε₀ is 8.53, and 1/ε∞ − 1/ε₀, as a mean over directions, is 0.228. The longitudinal polar modes that screen most lie between 15 and 77 meV. One mean stands for them only roughly.", "Electrons, at Γ: the conductivity mass is 0.43, and α uses ⟨√m⟩² = 0.42. Summed over the polar modes, α is 2.91, and with a mean phonon of 40 meV the length √(ħ/2mω) is 15.1 Å. The polaron is bound by 120 meV, and its mass is 0.79.", "Holes, at Γ: the conductivity mass is 1.9, and α uses ⟨√m⟩² = 3.9. Summed over the polar modes, α is 9.10, and with a mean phonon of 39 meV the length √(ħ/2mω) is 5.0 Å. The polaron is bound by 457 meV, and its mass is 370. With the band's anisotropy, the coupling adds to the polaron's mass, to first order, as α = 15.56 would in a round band. By direction and band, the masses run from about 0.72 to 25 or more, so one mass stands for them only roughly. The polaron's binding and mass count as no value, since so strongly coupled a carrier may well trap itself and hop, which a large polaron's model doesn't describe.", "Each band within 0.12 eV of an edge is calculated out to 0.4 Å⁻¹ from it, and interpolated smoothly between the calculated directions. The conductivity mass is from the carriers' mean squared speed in those bands, by Boltzmann's weights. Their kT is set to two fifths of the phonons' energy, so that a parabolic band's current would be carried at that energy.", "For the coupling and the range of masses, a band is taken as a parabola in each direction, which understates α and the polaron's mass where it flattens further out. Where it doesn't reach the phonons' energy, the parabola is fitted where it comes nearest to that, and is rough. In the coupling, a split-off band counts by its Boltzmann factor at 300 K, or is left out if it's over 0.04 eV away and flat in some direction. A polaron's mass is the conductivity mass times the factor that Feynman's whole solution gives for the ellipsoid that best fits its band."]}, "run_times": {"this_property": ["r²SCAN DFPT Γ-point phonons, permittivity and Born charges with their ground state (28 atoms, 40 k-points, further k-points of its own for the field's response): 40 s on 16 vCPUs (AMD EPYC).", "r²SCAN single point with band energies (28 atoms, 32 k-points, bands at 56 k-points): 10 s on 16 vCPUs (AMD EPYC).", "r²SCAN single point with band energies (28 atoms, 32 k-points, bands at 169 k-points): 62 s on 4 vCPUs (Intel Xeon).", "Together these used 17 vCPU-minutes."]}}